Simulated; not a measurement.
{"material": "amorphous SiO₂/largely crystalline HfO₂ with an oxide layer of 75% Sr and 25% Nb", "family": "dipole layers between amorphous silica and largely crystalline hafnia", "design": {"dopant": "Nb", "codopant": "Sr", "share": 75}, "added_cations_1e14_per_cm2": {"Nb": 1.81, "Sr": 5.44}, "method": "Learned potentials made this structure. NEP89 quenched the two films, and PET-MAD relaxed them, and then, with every mass set to 25 u, melted the middle of the stack at 5000 K, held it at 3200 K for 4.5 ps, cooled it to 1400 K in 9 ps and then to 100 K, and relaxed it. r²SCAN at 500 eV (PAW, Γ point, dipole correction) then relaxed it for up to 12 steps, towards 0.12 eV/Å. Atoms tagged 0 stayed where the potentials put them, and those tagged 2 moved as one body. The undoped stacks' and crystalline oxides' values were calculated beforehand in the DFT code, with the same PAW files. A threshold shift is the vacuum step of a blank, which is the same stack with a layer of HfO₂, less this stack's.", "check_against_measurements": "This method missed its check: for six elements, differences between mean shifts were 0.32 V off, where 0.25 was allowed and predicting no change gives 0.44. That supports a large change's direction, and not its size. The other quantities are unchecked. No measured shift was compared for Nb. Measured with Sr alone, in other stacks: the most negative of five caps of unknown dose (Kirsch et al., Applied Physics Letters, 2008), whose shifts were 0.25 to 0.6 V in size (Sivasubramani et al., VLSI Symposium 2007).", "limits": "There is no silicon channel, gate metal or fixed charge, and the layer was put at the interface by hand. The potentials have no explicit long-range electrostatics. PET-MAD's energies favour large dipoles more than r²SCAN's do, so it probably exaggerates differences between layers. The slab's free faces can set its gap. The melt's height is fixed by an assumed volume for each oxide, which the added thickness mostly repeats.", "note": "This is one small glass. Its step scatters from glass to glass by 0.6 to 1.2 V, depending on the layer, so only the mean of many is a prediction. A state's shares are as the DFT code divides it among the atoms, and another division would give other shares.", "zero_of_the_shifts": "The blank only adds HfO₂ to HfO₂, which should shift nothing, yet its vacuum step lies 0.26 ± 0.05 V from that of the stack with no layer, for an unknown cause. So the zero of these shifts is unsure by about that much, and those from the blank were mostly more negative than the measured ones.", "threshold_shift_of_all_cells_V": {"mean": -0.974, "standard_error": 0.083, "cells": 128, "mean_from_the_stack_with_no_layer": -0.709}, "r2SCAN": {"vacuum_step_hafnia_less_silica_eV": -0.082, "slab_gap_eV": 3.975, "highest_filled_state_shares": {"Si": 0.0, "O": 0.95, "Hf": 0.05, "Sr": 0.0, "Nb": 0.0}, "lowest_empty_state_shares": {"Si": 0.02, "O": 0.35, "Hf": 0.0, "Sr": 0.03, "Nb": 0.6}, "threshold_shift_V": -1.784, "largest_force_left_eV_per_angstrom": 0.081, "dopants": {"Nb": {"effective_coordination_number": 4.4, "oxygen_bond_angstrom": 1.911, "share_of_its_oxygens_on_Si": 0.5, "share_of_its_oxygens_on_Hf": 0.2}, "Sr": {"effective_coordination_number": 5.35, "oxygen_bond_angstrom": 2.56, "share_of_its_oxygens_on_Si": 0.59, "share_of_its_oxygens_on_Hf": 0.37}}, "Si_O_Si_bridges": 41, "oxygens_on_one_Si": 14, "O_O_bonds": 0}, "structure_from_the_learned_potentials": {"cell_angstrom": [10.5, 10.5, 29.0], "elements": "Si O O O O Si O Si O O O O O O O O Si O O O O Si Si O Si Si Si Si O O O O O O O O O Si O O O Si Si O O O Si O Si Si Si Si O O Si O O O O O O O Si Si O O Si Si O Si O O O O O O O Hf O O O O O O Hf Hf Hf Hf Hf Hf Hf O O Hf Hf Hf Hf Hf Hf Hf Hf Hf Hf O O O O O Hf O O O Hf O O Hf O O O O O O O O O O O O O Hf O O Hf O O O O O Hf O O O O O O O O O O O Sr Sr Sr Sr O Sr Sr O O Nb O Nb O", "tags": "0000011001100101111111111000100010000001101111100111010010010100111111102211121211121211122221211111122122122111212211122212221222112222111221121111111111111111111", "positions_angstrom": [[9.438, 1.567, 7.251], [3.667, 6.087, 7.41], [10.252, 8.343, 5.63], [7.912, 2.169, 7.404], [0.241, 3.894, 8.532], [10.272, 8.214, 12.134], [5.711, 10.326, 13.501], [0.986, 3.529, 7.159], [6.335, 0.138, 7.165], [6.586, 6.028, 11.761], [3.912, 1.374, 10.661], [3.45, 8.221, 8.934], [4.907, 9.695, 5.274], [1.422, 2.38, 10.222], [9.073, 8.654, 8.13], [1.824, 4.667, 12.937], [0.578, 5.562, 12.515], [6.349, 1.632, 11.672], [0.453, 5.43, 10.844], [3.962, 5.601, 14.9], [0.937, 7.182, 12.623], [6.334, 7.194, 10.723], [6.056, 1.413, 13.281], [8.869, 7.772, 12.72], [10.078, 4.918, 9.617], [6.342, 1.71, 7.521], [2.511, 9.424, 8.344], [1.383, 8.343, 5.834], [1.812, 0.934, 12.201], [2.467, 2.821, 7.281], [5.47, 8.047, 7.214], [5.261, 2.635, 6.705], [7.555, 1.761, 13.958], [9.355, 0.16, 6.47], [1.267, 4.969, 6.485], [10.402, 2.577, 6.395], [9.43, 6.233, 8.871], [3.481, 10.419, 5.685], [10.253, 1.352, 8.645], [2.031, 10.331, 9.627], [5.342, 6.655, 9.507], [2.72, 5.62, 6.164], [3.846, 0.685, 16.481], [9.644, 5.317, 13.249], [5.952, 1.911, 9.088], [5.629, 8.437, 11.551], [2.353, 1.101, 10.615], [7.583, 8.795, 5.885], [6.082, 9.27, 6.35], [5.295, 2.263, 10.538], [5.57, 8.727, 13.149], [9.099, 7.746, 9.423], [2.229, 6.995, 5.4], [9.83, 1.252, 11.271], [9.071, 9.065, 6.541], [2.196, 9.582, 5.115], [10.279, 1.551, 13.881], [1.453, 8.596, 7.44], [3.56, 4.339, 5.497], [7.629, 7.815, 10.016], [3.37, 10.364, 7.326], [10.186, 8.281, 10.502], [4.518, 7.212, 8.223], [3.714, 2.834, 6.184], [9.299, 3.561, 10.294], [8.986, 2.256, 16.207], [0.199, 0.727, 12.536], [8.885, 1.345, 14.902], [5.093, 3.774, 10.922], [10.303, 2.218, 10.024], [4.98, 2.486, 13.788], [3.457, 1.497, 5.254], [0.247, 9.662, 21.858], [3.751, 1.888, 22.066], [7.101, 3.289, 18.152], [8.875, 10.293, 15.256], [7.259, 0.745, 18.136], [7.25, 0.416, 23.447], [5.514, 3.225, 20.222], [7.245, 9.662, 21.86], [3.768, 5.96, 18.136], [5.489, 5.729, 20.003], [2.002, 3.232, 20.182], [5.497, 6.823, 23.878], [7.244, 4.62, 19.723], [3.749, 0.414, 23.446], [9.017, 2.001, 18.307], [7.301, 9.894, 19.741], [2.004, 7.185, 18.47], [1.998, 8.253, 22.343], [8.998, 3.006, 22.362], [8.996, 4.38, 23.832], [1.999, 1.566, 23.882], [8.976, 7.165, 18.444], [5.498, 8.253, 22.342], [0.228, 9.893, 19.693], [1.939, 2.001, 18.472], [5.547, 1.934, 18.577], [5.485, 7.196, 18.579], [3.737, 4.604, 19.724], [3.724, 9.821, 19.795], [7.247, 5.672, 23.457], [3.747, 5.673, 23.457], [5.534, 8.484, 20.221], [8.997, 6.822, 23.878], [5.496, 9.627, 23.81], [0.258, 0.729, 18.013], [1.996, 4.38, 23.831], [5.499, 3.005, 22.363], [6.706, 8.025, 14.082], [7.253, 8.535, 18.23], [1.976, 0.535, 19.907], [0.247, 5.672, 23.456], [1.937, 8.484, 20.173], [3.746, 4.413, 21.877], [0.249, 0.416, 23.446], [7.223, 6.001, 18.145], [5.495, 0.479, 19.978], [0.215, 8.548, 18.151], [0.247, 4.414, 21.876], [5.498, 4.381, 23.831], [7.248, 4.414, 21.876], [3.738, 0.617, 18.153], [0.248, 1.891, 22.067], [9.001, 9.625, 23.811], [1.997, 6.822, 23.876], [2.435, 1.493, 16.225], [3.748, 7.136, 22.061], [0.247, 7.136, 22.059], [8.998, 8.252, 22.343], [8.975, 5.786, 19.955], [8.955, 3.248, 20.081], [2.0, 3.005, 22.363], [8.999, 1.565, 23.884], [7.248, 7.136, 22.06], [7.25, 1.89, 22.068], [0.299, 3.243, 18.242], [9.036, 0.545, 19.874], [0.235, 4.648, 19.714], [5.501, 1.565, 23.885], [1.999, 9.627, 23.811], [2.003, 5.747, 19.948], [9.009, 8.474, 20.14], [3.743, 9.661, 21.858], [5.224, 1.584, 16.445], [8.858, 7.214, 15.868], [4.154, 8.057, 13.637], [3.976, 9.766, 15.78], [3.778, 3.177, 18.254], [0.118, 9.652, 12.802], [4.138, 5.505, 12.312], [5.784, 4.166, 16.026], [2.529, 2.723, 14.105], [6.697, 9.658, 16.11], [0.223, 6.052, 18.175], [7.634, 3.946, 12.253], [0.589, 9.585, 16.007], [2.182, 7.542, 16.309], [7.226, 5.179, 14.424], [3.85, 7.36, 15.468], [3.75, 8.444, 18.388], [8.207, 6.714, 14.246], [5.398, 7.4, 16.471]]}, "structure_after_r2SCAN": {"cell_angstrom": [10.5, 10.5, 29.0], "elements": "Si O O O O Si O Si O O O O O O O O Si O O O O Si Si O Si Si Si Si O O O O O O O O O Si O O O Si Si O O O Si O Si Si Si Si O O Si O O O O O O O Si Si O O Si Si O Si O O O O O O O Hf O O O O O O Hf Hf Hf Hf Hf Hf Hf O O Hf Hf Hf Hf Hf Hf Hf Hf Hf Hf O O O O O Hf O O O Hf O O Hf O O O O O O O O O O O O O Hf O O Hf O O O O O Hf O O O O O O O O O O O Sr Sr Sr Sr O Sr Sr O O Nb O Nb O", "tags": "0000011001100101111111111000100010000001101111100111010010010100111111102211121211121211122221211111122122122111212211122212221222112222111221121111111111111111111", "positions_angstrom": [[9.438, 1.567, 7.251], [3.667, 6.087, 7.41], [10.252, 8.343, 5.63], [7.912, 2.169, 7.404], [0.241, 3.894, 8.532], [10.209, 8.04, 12.124], [5.434, 9.868, 13.462], [0.986, 3.529, 7.159], [6.335, 0.138, 7.165], [6.738, 5.784, 11.592], [3.815, 1.263, 10.562], [3.45, 8.221, 8.934], [4.907, 9.695, 5.274], [1.386, 2.35, 10.255], [9.073, 8.654, 8.13], [1.721, 4.424, 12.899], [0.524, 5.367, 12.469], [6.191, 1.158, 11.633], [0.471, 5.36, 10.8], [3.86, 4.935, 14.686], [0.835, 6.993, 12.686], [6.355, 6.985, 10.637], [5.859, 0.943, 13.243], [8.796, 7.584, 12.663], [10.048, 4.893, 9.598], [6.342, 1.71, 7.521], [2.511, 9.424, 8.344], [1.383, 8.343, 5.834], [1.733, 0.809, 12.191], [2.467, 2.821, 7.281], [5.47, 8.047, 7.214], [5.261, 2.635, 6.705], [7.36, 1.267, 13.891], [9.355, 0.16, 6.47], [1.267, 4.969, 6.485], [10.402, 2.577, 6.395], [9.43, 6.233, 8.871], [3.481, 10.419, 5.685], [10.253, 1.352, 8.645], [1.934, 10.284, 9.601], [5.356, 6.502, 9.406], [2.72, 5.62, 6.164], [3.589, -0.176, 16.226], [9.543, 5.062, 13.079], [5.947, 1.795, 9.082], [5.502, 8.116, 11.457], [2.259, 1.024, 10.628], [7.583, 8.795, 5.885], [6.082, 9.27, 6.35], [5.269, 1.985, 10.54], [5.363, 8.276, 13.059], [9.068, 7.728, 9.414], [2.229, 6.995, 5.4], [9.788, 1.173, 11.256], [9.071, 9.065, 6.541], [2.196, 9.582, 5.115], [10.057, 1.28, 13.856], [1.453, 8.596, 7.44], [3.56, 4.339, 5.497], [7.578, 7.78, 9.962], [3.37, 10.364, 7.326], [10.167, 8.197, 10.501], [4.518, 7.212, 8.223], [3.714, 2.834, 6.184], [9.272, 3.514, 10.253], [8.66, 1.714, 16.13], [0.133, 0.565, 12.523], [8.705, 0.843, 14.798], [5.247, 3.49, 10.995], [10.277, 2.173, 10.046], [4.833, 2.051, 13.764], [3.457, 1.497, 5.254], [0.028, 8.687, 21.6], [3.532, 0.913, 21.808], [6.837, 2.402, 17.955], [8.748, 9.783, 15.091], [7.076, -0.121, 17.941], [7.031, -0.559, 23.189], [5.266, 2.286, 19.977], [7.027, 8.687, 21.602], [3.572, 5.054, 17.884], [5.287, 4.808, 19.744], [1.802, 2.293, 19.935], [5.279, 5.848, 23.62], [7.021, 3.717, 19.49], [3.53, -0.561, 23.188], [8.823, 1.11, 18.134], [7.09, 8.985, 19.52], [1.786, 6.26, 18.212], [1.779, 7.278, 22.085], [8.78, 2.031, 22.104], [8.778, 3.405, 23.574], [1.78, 0.591, 23.624], [8.779, 6.274, 18.206], [5.279, 7.278, 22.084], [0.019, 8.96, 19.457], [1.724, 1.072, 18.244], [5.315, 1.028, 18.326], [5.282, 6.295, 18.328], [3.532, 3.674, 19.471], [3.501, 8.889, 19.538], [7.028, 4.698, 23.199], [3.528, 4.698, 23.198], [5.309, 7.55, 19.962], [8.778, 5.847, 23.62], [5.278, 8.652, 23.552], [0.026, -0.165, 17.775], [1.777, 3.405, 23.573], [5.28, 2.03, 22.105], [6.551, 7.574, 13.914], [7.064, 7.646, 18.01], [1.758, -0.406, 19.67], [0.029, 4.697, 23.198], [1.728, 7.536, 19.908], [3.527, 3.438, 21.619], [0.03, -0.559, 23.188], [7.019, 5.088, 17.848], [5.261, -0.455, 19.698], [0.006, 7.642, 17.899], [0.028, 3.439, 21.618], [5.279, 3.406, 23.573], [7.03, 3.44, 21.618], [3.478, -0.297, 17.892], [0.029, 0.916, 21.809], [8.782, 8.65, 23.553], [1.778, 5.847, 23.618], [2.234, 0.707, 15.977], [3.529, 6.161, 21.803], [0.028, 6.161, 21.801], [8.779, 7.277, 22.085], [8.758, 4.858, 19.687], [8.744, 2.317, 19.839], [1.781, 2.03, 22.104], [8.78, 0.59, 23.626], [7.029, 6.161, 21.802], [7.031, 0.916, 21.81], [0.118, 2.351, 18.004], [8.834, -0.395, 19.67], [0.033, 3.736, 19.469], [5.282, 0.59, 23.627], [1.78, 8.652, 23.553], [1.795, 4.812, 19.681], [8.808, 7.533, 19.896], [3.524, 8.686, 21.6], [5.034, 0.602, 16.202], [8.707, 6.702, 15.636], [4.029, 7.408, 13.452], [3.612, 8.881, 15.548], [3.551, 2.27, 17.986], [0.08, 9.48, 12.757], [4.084, 5.148, 12.204], [6.035, 3.451, 15.824], [2.529, 2.725, 14.473], [6.617, 8.945, 15.967], [0.01, 5.135, 17.912], [7.544, 3.524, 12.102], [0.344, 8.714, 15.739], [1.956, 6.634, 16.071], [7.114, 4.719, 14.158], [3.674, 6.693, 15.317], [3.536, 7.539, 18.102], [8.072, 6.281, 13.984], [5.258, 6.664, 16.255]]}, "run_times": ["melt and quench of 2 cells with the learned potential PET-MAD, 64 runs (163 atoms): 3,030 to 8,620 s each on 4 vCPUs (AMD EPYC, Intel Xeon).", "r²SCAN relaxation, 128 runs (163 atoms): 146 to 1,236 s each on 16 vCPUs (AMD EPYC, Intel Xeon).", "HSE06 single point, 4 runs (163 atoms): 432 to 804 s each on 16 vCPUs (AMD EPYC)."]}